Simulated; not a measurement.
{"material": "amorphous Sc₀.₈Al₀.₂O₁.₅ on 4H-SiC", "family": "amorphous insulators on GaN and silicon carbide", "design": {"channel": "4H-SiC", "host": "Sc", "guest": "Al", "share": 0.2, "nitrogen": 0}, "what": "one periodic stack of amorphous Sc₀.₈Al₀.₂O₁.₅ and 4H-SiC(0001), with two interfaces", "formula": "Al8Sc32C120H24O72Si120", "method": "Quenched from the melt with the learned potential PET-MAD, and partly relaxed in r²SCAN with the channel's inner planes held. The barriers use this stack's line-up, HSE06 edges for the channel, and dielectric-dependent PBE0 edges for the vibrating glass. The channel is two mirrored halves, whose backs are capped with hydrogen and face each other across a gap.", "check_against_measurements": {"summary": "Barriers for holes were compared with 18 photoemission values from three groups, mostly of simple oxides on GaN. A change of insulator within one group's values was 0.63 eV off, against 1.03 eV for predicting no change, but among the metal oxides alone it was hardly better than predicting no change. Barriers for electrons failed the same check (1.6 eV off, no better than no change), and oxynitrides, the interface's own dipole and the other properties are unchecked.", "properties": {"barrier for holes": {"bar": "missed, with an error in a change of 0.63 eV, where 0.5 was allowed and predicting no change gives 1.03", "least_change_taken_as_resolved": "0.65 eV"}}, "failed": {"barrier for electrons": "an error in a change of 1.63 eV, against a bar of 0.50 and 1.60 for predicting no change"}}, "known_limit": "Against 12 measured cases on GaN and SiC, ten of this method's conduction edges were within about 0.8 eV, as often high as low. MgO's was about 3 eV too low, and that of an oxide of Al and Ti 1.5 eV too high. So a change in the barrier for electrons between insulators was no better than predicting none.", "caveats": ["By our own rule, a cell is partly crystallised if its cations' strongest Bragg peak is over half a perfect crystal's. Glassy ones have 0.15 to 0.4 of it, and some lie between.", "The hybrid's gaps of these glasses can miss those of real films by about 2 eV either way. Silica's is 9.9 eV against a measured 8.9 (Afanas'ev and Stesmans, 2000), and MgO's barriers on GaN are 2.3 eV for holes and 0.1 for electrons, against a measured 1.2 and 2.8 (Supardan and colleagues, 2019)."], "quench_ps": 13.8, "partly_crystallised": false, "strongest_bragg_peak_of_the_cations": 0.331, "barriers_ev": {"electrons": 0.119, "holes": 2.781}, "r2scan_gap_at_one_k_point_ev": 2.25, "largest_force_left_ev_angstrom": 0.048, "structure_from_learned_potential": {"lattice_angstrom": [[9.228, 5.328, 0.0], [-9.228, 5.328, 0.0], [0.0, 0.0, 45.824]], "sites_fractional": [["Si", 0.0035, 0.5048, 0.5984], ["Si", 0.1692, 0.837, 0.597], ["Si", 0.0025, 0.0014, 0.5968], ["Si", 0.1688, 0.3381, 0.5979], ["Si", 0.3352, 0.6735, 0.5991], ["Si", 0.3351, 0.169, 0.5966], ["Si", 0.5007, 0.503, 0.5985], ["Si", 0.6695, 0.8369, 0.599], ["Si", 0.5039, 0.0064, 0.5987], ["Si", 0.6693, 0.3377, 0.5992], ["Si", 0.8321, 0.6672, 0.5979], ["Si", 0.8352, 0.1689, 0.598], ["C", 0.1691, 0.6707, 0.5842], ["C", 0.3355, 0.0024, 0.5839], ["C", 0.1685, 0.1709, 0.5838], ["C", 0.3349, 0.5053, 0.5851], ["C", 0.5025, 0.8378, 0.5853], ["C", 0.502, 0.3366, 0.5845], ["C", 0.6669, 0.6688, 0.5847], ["C", 0.8354, 0.0016, 0.5842], ["C", 0.6691, 0.1711, 0.5847], ["C", 0.8355, 0.5024, 0.5847], ["C", 0.0004, 0.8334, 0.584], ["C", 0.0023, 0.3374, 0.5846], ["Si", 0.1672, 0.6673, 0.5431], ["Si", 0.3338, 0.0002, 0.5429], ["Si", 0.1668, 0.1677, 0.5428], ["Si", 0.3335, 0.5011, 0.5435], ["Si", 0.5004, 0.8341, 0.5437], ["Si", 0.5005, 0.334, 0.5432], ["Si", 0.6665, 0.6669, 0.5433], ["Si", 0.8333, 0.0, 0.5432], ["Si", 0.6669, 0.1674, 0.5435], ["Si", 0.8335, 0.5001, 0.5434], ["Si", 0.9997, 0.8329, 0.5429], ["Si", 0.0003, 0.3341, 0.5433], ["C", 0.1667, 0.5, 0.5295], ["C", 0.3333, 0.8333, 0.5295], ["C", 0.1667, 1.0, 0.5295], ["C", 0.3333, 0.3333, 0.5295], ["C", 0.5, 0.6667, 0.5295], ["C", 0.5, 0.1667, 0.5295], ["C", 0.6667, 0.5, 0.5295], ["C", 0.8333, 0.8333, 0.5295], ["C", 0.6667, 1.0, 0.5295], ["C", 0.8333, 0.3333, 0.5295], ["C", 0.0, 0.6667, 0.5295], ["C", 0.0, 0.1667, 0.5295], ["Si", 0.1667, 0.5, 0.4881], ["Si", 0.3333, 0.8333, 0.4881], ["Si", 0.1667, 1.0, 0.4881], ["Si", 0.3333, 0.3333, 0.4881], ["Si", 0.5, 0.6667, 0.4881], ["Si", 0.5, 0.1667, 0.4881], ["Si", 0.6667, 0.5, 0.4881], ["Si", 0.8333, 0.8333, 0.4881], ["Si", 0.6667, 1.0, 0.4881], ["Si", 0.8333, 0.3333, 0.4881], ["Si", 0.0, 0.6667, 0.4881], ["Si", 0.0, 0.1667, 0.4881], ["C", 0.1667, 0.6667, 0.4744], ["C", 0.3333, 0.0, 0.4744], ["C", 0.1667, 0.1667, 0.4744], ["C", 0.3333, 0.5, 0.4744], ["C", 0.5, 0.8333, 0.4744], ["C", 0.5, 0.3333, 0.4744], ["C", 0.6667, 0.6667, 0.4744], ["C", 0.8333, 0.0, 0.4744], ["C", 0.6667, 0.1667, 0.4744], ["C", 0.8333, 0.5, 0.4744], ["C", 0.0, 0.8333, 0.4744], ["C", 0.0, 0.3333, 0.4744], ["Si", 0.1667, 0.6667, 0.4332], ["Si", 0.3333, 0.0, 0.4332], ["Si", 0.1667, 0.1667, 0.4332], ["Si", 0.3333, 0.5, 0.4332], ["Si", 0.5, 0.8333, 0.4332], ["Si", 0.5, 0.3333, 0.4332], ["Si", 0.6667, 0.6667, 0.4332], ["Si", 0.8333, 0.0, 0.4332], ["Si", 0.6667, 0.1667, 0.4332], ["Si", 0.8333, 0.5, 0.4332], ["Si", 0.0, 0.8333, 0.4332], ["Si", 0.0, 0.3333, 0.4332], ["C", 1.0, 0.5, 0.4196], ["C", 0.1667, 0.8333, 0.4196], ["C", 0.0, 0.0, 0.4196], ["C", 0.1667, 0.3333, 0.4196], ["C", 0.3333, 0.6667, 0.4196], ["C", 0.3333, 0.1667, 0.4196], ["C", 0.5, 0.5, 0.4196], ["C", 0.6667, 0.8333, 0.4196], ["C", 0.5, 1.0, 0.4196], ["C", 0.6667, 0.3333, 0.4196], ["C", 0.8333, 0.6667, 0.4196], ["C", 0.8333, 0.1667, 0.4196], ["Si", 1.0, 0.5, 0.3782], ["Si", 0.1667, 0.8333, 0.3782], ["Si", 0.0, 0.0, 0.3782], ["Si", 0.1667, 0.3333, 0.3782], ["Si", 0.3333, 0.6667, 0.3782], ["Si", 0.3333, 0.1667, 0.3782], ["Si", 0.5, 0.5, 0.3782], ["Si", 0.6667, 0.8333, 0.3782], ["Si", 0.5, 1.0, 0.3782], ["Si", 0.6667, 0.3333, 0.3782], ["Si", 0.8333, 0.6667, 0.3782], ["Si", 0.8333, 0.1667, 0.3782], ["C", 0.1667, 0.6667, 0.3645], ["C", 0.3333, 0.0, 0.3645], ["C", 0.1667, 0.1667, 0.3645], ["C", 0.3333, 0.5, 0.3645], ["C", 0.5, 0.8333, 0.3645], ["C", 0.5, 0.3333, 0.3645], ["C", 0.6667, 0.6667, 0.3645], ["C", 0.8333, 0.0, 0.3645], ["C", 0.6667, 0.1667, 0.3645], ["C", 0.8333, 0.5, 0.3645], ["C", 0.0, 0.8333, 0.3645], ["C", 0.0, 0.3333, 0.3645], ["H", 0.1667, 0.6667, 0.3411], ["H", 0.3333, 0.0, 0.3411], ["H", 0.1667, 0.1667, 0.3411], ["H", 0.3333, 0.5, 0.3411], ["H", 0.5, 0.8333, 0.3411], ["H", 0.5, 0.3333, 0.3411], ["H", 0.6667, 0.6667, 0.3411], ["H", 0.8333, 0.0, 0.3411], ["H", 0.6667, 0.1667, 0.3411], ["H", 0.8333, 0.5, 0.3411], ["H", 0.0, 0.8333, 0.3411], ["H", 0.0, 0.3333, 0.3411], ["Si", 0.9997, 0.504, 0.9983], ["Si", 0.1707, 0.8351, 0.0002], ["Si", 0.0039, 0.0013, 0.9996], ["Si", 0.1682, 0.3354, 0.0009], ["Si", 0.3357, 0.6683, 0.0007], ["Si", 0.3352, 0.1675, 0.9984], ["Si", 0.5003, 0.5004, 0.0006], ["Si", 0.6687, 0.8348, 0.9993], ["Si", 0.5039, 0.0031, 0.9994], ["Si", 0.6679, 0.3389, 0.997], ["Si", 0.8342, 0.6721, 0.0011], ["Si", 0.8341, 0.1667, 0.9994], ["C", 0.1674, 0.6671, 0.0135], ["C", 0.3369, 0.0023, 0.0134], ["C", 0.1692, 0.1683, 0.0134], ["C", 0.3338, 0.5014, 0.0143], ["C", 0.5026, 0.8361, 0.0134], ["C", 0.5009, 0.3332, 0.013], ["C", 0.6663, 0.669, 0.0143], ["C", 0.8358, 0.0007, 0.0132], ["C", 0.669, 0.1709, 0.0123], ["C", 0.8338, 0.5023, 0.0128], ["C", 0.0044, 0.8367, 0.0139], ["C", 0.9996, 0.3358, 0.0129], ["Si", 0.1664, 0.6665, 0.0548], ["Si", 0.3342, 0.0007, 0.0547], ["Si", 0.1674, 0.1669, 0.0547], ["Si", 0.3333, 0.5002, 0.0552], ["Si", 0.5005, 0.834, 0.0548], ["Si", 0.5003, 0.3329, 0.0543], ["Si", 0.6664, 0.6672, 0.055], ["Si", 0.8338, 1.0, 0.0546], ["Si", 0.667, 0.1678, 0.0542], ["Si", 0.8331, 0.4998, 0.0543], ["Si", 0.0009, 0.8342, 0.055], ["Si", 0.9996, 0.3339, 0.0545], ["C", 0.1667, 0.5, 0.0686], ["C", 0.3333, 0.8333, 0.0686], ["C", 0.1667, 1.0, 0.0686], ["C", 0.3333, 0.3333, 0.0686], ["C", 0.5, 0.6667, 0.0686], ["C", 0.5, 0.1667, 0.0686], ["C", 0.6667, 0.5, 0.0686], ["C", 0.8333, 0.8333, 0.0686], ["C", 0.6667, 1.0, 0.0686], ["C", 0.8333, 0.3333, 0.0686], ["C", 0.0, 0.6667, 0.0686], ["C", 0.0, 0.1667, 0.0686], ["Si", 0.1667, 0.5, 0.1099], ["Si", 0.3333, 0.8333, 0.1099], ["Si", 0.1667, 1.0, 0.1099], ["Si", 0.3333, 0.3333, 0.1099], ["Si", 0.5, 0.6667, 0.1099], ["Si", 0.5, 0.1667, 0.1099], ["Si", 0.6667, 0.5, 0.1099], ["Si", 0.8333, 0.8333, 0.1099], ["Si", 0.6667, 1.0, 0.1099], ["Si", 0.8333, 0.3333, 0.1099], ["Si", 0.0, 0.6667, 0.1099], ["Si", 0.0, 0.1667, 0.1099], ["C", 0.1667, 0.6667, 0.1237], ["C", 0.3333, 0.0, 0.1237], ["C", 0.1667, 0.1667, 0.1237], ["C", 0.3333, 0.5, 0.1237], ["C", 0.5, 0.8333, 0.1237], ["C", 0.5, 0.3333, 0.1237], ["C", 0.6667, 0.6667, 0.1237], ["C", 0.8333, 0.0, 0.1237], ["C", 0.6667, 0.1667, 0.1237], ["C", 0.8333, 0.5, 0.1237], ["C", 0.0, 0.8333, 0.1237], ["C", 0.0, 0.3333, 0.1237], ["Si", 0.1667, 0.6667, 0.1648], ["Si", 0.3333, 0.0, 0.1648], ["Si", 0.1667, 0.1667, 0.1648], ["Si", 0.3333, 0.5, 0.1648], ["Si", 0.5, 0.8333, 0.1648], ["Si", 0.5, 0.3333, 0.1648], ["Si", 0.6667, 0.6667, 0.1648], ["Si", 0.8333, 0.0, 0.1648], ["Si", 0.6667, 0.1667, 0.1648], ["Si", 0.8333, 0.5, 0.1648], ["Si", 0.0, 0.8333, 0.1648], ["Si", 0.0, 0.3333, 0.1648], ["C", 1.0, 0.5, 0.1785], ["C", 0.1667, 0.8333, 0.1785], ["C", 0.0, 0.0, 0.1785], ["C", 0.1667, 0.3333, 0.1785], ["C", 0.3333, 0.6667, 0.1785], ["C", 0.3333, 0.1667, 0.1785], ["C", 0.5, 0.5, 0.1785], ["C", 0.6667, 0.8333, 0.1785], ["C", 0.5, 1.0, 0.1785], ["C", 0.6667, 0.3333, 0.1785], ["C", 0.8333, 0.6667, 0.1785], ["C", 0.8333, 0.1667, 0.1785], ["Si", 1.0, 0.5, 0.2198], ["Si", 0.1667, 0.8333, 0.2198], ["Si", 0.0, 0.0, 0.2198], ["Si", 0.1667, 0.3333, 0.2198], ["Si", 0.3333, 0.6667, 0.2198], ["Si", 0.3333, 0.1667, 0.2198], ["Si", 0.5, 0.5, 0.2198], ["Si", 0.6667, 0.8333, 0.2198], ["Si", 0.5, 1.0, 0.2198], ["Si", 0.6667, 0.3333, 0.2198], ["Si", 0.8333, 0.6667, 0.2198], ["Si", 0.8333, 0.1667, 0.2198], ["C", 0.1667, 0.6667, 0.2335], ["C", 0.3333, 0.0, 0.2335], ["C", 0.1667, 0.1667, 0.2335], ["C", 0.3333, 0.5, 0.2335], ["C", 0.5, 0.8333, 0.2335], ["C", 0.5, 0.3333, 0.2335], ["C", 0.6667, 0.6667, 0.2335], ["C", 0.8333, 0.0, 0.2335], ["C", 0.6667, 0.1667, 0.2335], ["C", 0.8333, 0.5, 0.2335], ["C", 0.0, 0.8333, 0.2335], ["C", 0.0, 0.3333, 0.2335], ["H", 0.1667, 0.6667, 0.2569], ["H", 0.3333, 0.0, 0.2569], ["H", 0.1667, 0.1667, 0.2569], ["H", 0.3333, 0.5, 0.2569], ["H", 0.5, 0.8333, 0.2569], ["H", 0.5, 0.3333, 0.2569], ["H", 0.6667, 0.6667, 0.2569], ["H", 0.8333, 0.0, 0.2569], ["H", 0.6667, 0.1667, 0.2569], ["H", 0.8333, 0.5, 0.2569], ["H", 0.0, 0.8333, 0.2569], ["H", 0.0, 0.3333, 0.2569], ["O", 0.8092, 0.1806, 0.7928], ["Sc", 0.171, 0.5014, 0.9399], ["O", 0.9118, 0.271, 0.854], ["O", 0.8297, 0.5666, 0.6915], ["O", 0.137, 0.9181, 0.7453], ["Sc", 0.7465, 0.0804, 0.7141], ["O", 0.8496, 0.0086, 0.6877], ["O", 0.183, 0.8401, 0.9643], ["O", 0.6734, 0.8358, 0.6342], ["Sc", 0.2122, 0.0418, 0.7091], ["O", 0.9754, 0.9729, 0.8503], ["O", 0.0652, 0.8611, 0.6858], ["Sc", 0.3293, 0.4341, 0.7739], ["O", 0.0724, 0.5978, 0.69], ["Al", 0.6218, 0.673, 0.8236], ["O", 0.554, 0.6159, 0.8591], ["O", 0.9474, 0.4795, 0.8072], ["Al", 0.8809, 0.886, 0.8202], ["Sc", 0.4988, 0.1957, 0.9327], ["O", 0.162, 0.1889, 0.7346], ["O", 0.1692, 0.1405, 0.6763], ["O", 0.3487, 0.0217, 0.6808], ["Sc", 0.0071, 0.1299, 0.8749], ["O", 0.8031, 0.6941, 0.8166], ["Sc", 0.3922, 0.8588, 0.6666], ["O", 0.9486, 0.5314, 0.7476], ["O", 0.3254, 0.1588, 0.6325], ["Sc", 0.1522, 0.9706, 0.9345], ["O", 0.3267, 0.6815, 0.635], ["Sc", 0.8963, 0.4127, 0.7064], ["O", 0.8728, 0.4913, 0.892], ["O", 0.0035, 0.514, 0.962], ["Sc", 0.1398, 0.0758, 0.7699], ["O", 0.0169, 0.3231, 0.685], ["Sc", 0.6782, 0.7409, 0.7337], ["O", 0.2817, 0.425, 0.6928], ["O", 0.1603, 0.4006, 0.7977], ["Sc", 0.9999, 0.3899, 0.7711], ["O", 0.711, 0.9378, 0.7493], ["O", 0.6292, 0.3461, 0.8447], ["O", 0.1671, 0.8461, 0.6337], ["Sc", 0.5587, 0.1931, 0.6662], ["O", 0.8434, 0.1646, 0.633], ["Al", 0.6894, 0.8659, 0.6711], ["O", 0.0262, 0.7717, 0.9121], ["Sc", 0.0069, 0.1698, 0.9401], ["O", 0.215, 0.6168, 0.8559], ["Sc", 0.9873, 0.7182, 0.7231], ["Sc", 0.6291, 0.4793, 0.8791], ["Sc", 0.8616, 0.5907, 0.9344], ["O", 0.2223, 0.6673, 0.9106], ["O", 0.4959, 0.5031, 0.9655], ["O", 0.6651, 0.8368, 0.9631], ["Sc", 0.1203, 0.4201, 0.8394], ["O", 0.8342, 0.6882, 0.9662], ["O", 0.3233, 0.242, 0.7867], ["Al", 0.1725, 0.0018, 0.6525], ["O", 0.0166, 0.0095, 0.9635], ["O", 0.6567, 0.7066, 0.69], ["Sc", 0.5676, 0.6524, 0.9372], ["O", 0.3347, 0.6689, 0.9646], ["O", 0.4591, 0.3165, 0.899], ["O", 0.3322, 0.1555, 0.9626], ["O", 0.8507, 0.0726, 0.9063], ["O", 0.8271, 0.6593, 0.634], ["Sc", 0.0749, 0.6631, 0.8843], ["Sc", 0.5094, 0.3441, 0.8105], ["O", 0.8251, 0.6988, 0.7496], ["Sc", 0.1773, 0.5199, 0.6645], ["O", 0.1718, 0.3414, 0.6344], ["O", 0.2061, 0.3192, 0.8631], ["O", 0.161, 0.3367, 0.9649], ["O", 0.5108, 0.003, 0.9628], ["O", 0.0196, 0.003, 0.6325], ["Al", 0.2961, 0.3227, 0.8973], ["O", 0.7076, 0.2344, 0.6976], ["Al", 0.3453, 0.5736, 0.7174], ["O", 0.4752, 0.5954, 0.7432], ["Al", 0.7794, 0.007, 0.7845], ["O", 0.1481, 0.1495, 0.9098], ["O", 0.5025, 0.0161, 0.6342], ["Sc", 0.3405, 0.3305, 0.6607], ["O", 0.5152, 0.8121, 0.913], ["Sc", 0.3877, 0.6576, 0.8836], ["O", 0.8335, 0.1515, 0.9634], ["O", 0.6527, 0.1642, 0.9126], ["Al", 0.1084, 0.3066, 0.7174], ["Sc", 0.3445, 0.8394, 0.9377], ["O", 0.667, 0.3442, 0.6347], ["O", 0.4964, 0.4971, 0.6344], ["Sc", 0.6632, 0.5401, 0.6658], ["Sc", 0.8383, 0.5691, 0.7827], ["O", 0.6978, 0.8628, 0.813], ["O", 0.3341, 0.9969, 0.9167], ["O", 0.0197, 0.523, 0.6341], ["O", 0.9286, 0.2562, 0.7353], ["Sc", 0.6746, 0.0039, 0.9333], ["O", 0.9477, 0.0018, 0.7892], ["O", 0.6652, 0.3448, 0.9612], ["O", 0.5019, 0.5273, 0.8017], ["O", 0.5842, 0.938, 0.6859], ["Sc", 0.9851, 0.1536, 0.6581], ["Sc", 0.8466, 0.2866, 0.896], ["O", 0.6735, 0.374, 0.7875], ["O", 0.6972, 0.602, 0.9138], ["O", 0.3379, 0.6904, 0.693], ["O", 0.1944, 0.4649, 0.7419], ["Sc", 0.7791, 0.3041, 0.8223], ["Sc", 0.9926, 0.673, 0.6592], ["O", 0.0394, 0.3441, 0.9129], ["O", 0.3548, 0.5017, 0.9115], ["O", 0.5102, 0.3449, 0.6811]]}, "structure_after_r2scan": {"lattice_angstrom": [[9.228, 5.328, 0.0], [-9.228, 5.328, 0.0], [0.0, 0.0, 45.824]], "sites_fractional": [["Si", 0.0017, 0.5005, 0.5983], ["Si", 0.1664, 0.8331, 0.5968], ["Si", 0.9987, 0.9976, 0.5963], ["Si", 0.1665, 0.3339, 0.5979], ["Si", 0.3329, 0.6697, 0.5991], ["Si", 0.3317, 0.1633, 0.597], ["Si", 0.4982, 0.4988, 0.5987], ["Si", 0.6671, 0.8328, 0.599], ["Si", 0.5015, 0.0019, 0.599], ["Si", 0.6671, 0.334, 0.5994], ["Si", 0.8304, 0.6638, 0.598], ["Si", 0.8326, 0.1655, 0.5981], ["C", 0.167, 0.6673, 0.5843], ["C", 0.3336, 0.9986, 0.584], ["C", 0.1663, 0.167, 0.584], ["C", 0.333, 0.5018, 0.5853], ["C", 0.5007, 0.8343, 0.5854], ["C", 0.4991, 0.3323, 0.5849], ["C", 0.6649, 0.6652, 0.5849], ["C", 0.8325, 0.9985, 0.5842], ["C", 0.6667, 0.1677, 0.585], ["C", 0.8337, 0.499, 0.5849], ["C", 0.9982, 0.8306, 0.584], ["C", 0.0002, 0.3336, 0.5847], ["Si", 0.1668, 0.6668, 0.5431], ["Si", 0.3336, 0.9996, 0.5429], ["Si", 0.1666, 0.1671, 0.5429], ["Si", 0.3333, 0.5006, 0.5435], ["Si", 0.5001, 0.8335, 0.5437], ["Si", 0.5, 0.3331, 0.5434], ["Si", 0.6662, 0.6662, 0.5434], ["Si", 0.8328, 0.9995, 0.5431], ["Si", 0.6666, 0.1669, 0.5436], ["Si", 0.8333, 0.4994, 0.5434], ["Si", 0.9993, 0.8323, 0.5428], ["Si", 1.0, 0.3335, 0.5433], ["C", 0.1667, 0.5, 0.5295], ["C", 0.3333, 0.8333, 0.5295], ["C", 0.1667, 1.0, 0.5295], ["C", 0.3333, 0.3333, 0.5295], ["C", 0.5, 0.6667, 0.5295], ["C", 0.5, 0.1667, 0.5295], ["C", 0.6667, 0.5, 0.5295], ["C", 0.8333, 0.8333, 0.5295], ["C", 0.6667, 1.0, 0.5295], ["C", 0.8333, 0.3333, 0.5295], ["C", 0.0, 0.6667, 0.5295], ["C", 0.0, 0.1667, 0.5295], ["Si", 0.1667, 0.5, 0.4881], ["Si", 0.3333, 0.8333, 0.4881], ["Si", 0.1667, 1.0, 0.4881], ["Si", 0.3333, 0.3333, 0.4881], ["Si", 0.5, 0.6667, 0.4881], ["Si", 0.5, 0.1667, 0.4881], ["Si", 0.6667, 0.5, 0.4881], ["Si", 0.8333, 0.8333, 0.4881], ["Si", 0.6667, 1.0, 0.4881], ["Si", 0.8333, 0.3333, 0.4881], ["Si", 0.0, 0.6667, 0.4881], ["Si", 0.0, 0.1667, 0.4881], ["C", 0.1667, 0.6667, 0.4744], ["C", 0.3333, 0.0, 0.4744], ["C", 0.1667, 0.1667, 0.4744], ["C", 0.3333, 0.5, 0.4744], ["C", 0.5, 0.8333, 0.4744], ["C", 0.5, 0.3333, 0.4744], ["C", 0.6667, 0.6667, 0.4744], ["C", 0.8333, 0.0, 0.4744], ["C", 0.6667, 0.1667, 0.4744], ["C", 0.8333, 0.5, 0.4744], ["C", 0.0, 0.8333, 0.4744], ["C", 0.0, 0.3333, 0.4744], ["Si", 0.1667, 0.6667, 0.4332], ["Si", 0.3333, 0.0, 0.4332], ["Si", 0.1667, 0.1667, 0.4332], ["Si", 0.3333, 0.5, 0.4332], ["Si", 0.5, 0.8333, 0.4332], ["Si", 0.5, 0.3333, 0.4332], ["Si", 0.6667, 0.6667, 0.4332], ["Si", 0.8333, 0.0, 0.4332], ["Si", 0.6667, 0.1667, 0.4332], ["Si", 0.8333, 0.5, 0.4332], ["Si", 0.0, 0.8333, 0.4332], ["Si", 0.0, 0.3333, 0.4332], ["C", 1.0, 0.5, 0.4196], ["C", 0.1667, 0.8333, 0.4196], ["C", 0.0, 0.0, 0.4196], ["C", 0.1667, 0.3333, 0.4196], ["C", 0.3333, 0.6667, 0.4196], ["C", 0.3333, 0.1667, 0.4196], ["C", 0.5, 0.5, 0.4196], ["C", 0.6667, 0.8333, 0.4196], ["C", 0.5, 1.0, 0.4196], ["C", 0.6667, 0.3333, 0.4196], ["C", 0.8333, 0.6667, 0.4196], ["C", 0.8333, 0.1667, 0.4196], ["Si", 1.0, 0.5, 0.3782], ["Si", 0.1667, 0.8333, 0.3782], ["Si", 0.0, 0.0, 0.3782], ["Si", 0.1667, 0.3333, 0.3782], ["Si", 0.3333, 0.6667, 0.3782], ["Si", 0.3333, 0.1667, 0.3782], ["Si", 0.5, 0.5, 0.3782], ["Si", 0.6667, 0.8333, 0.3782], ["Si", 0.5, 1.0, 0.3782], ["Si", 0.6667, 0.3333, 0.3782], ["Si", 0.8333, 0.6667, 0.3782], ["Si", 0.8333, 0.1667, 0.3782], ["C", 0.1667, 0.6667, 0.3645], ["C", 0.3333, 0.0, 0.3645], ["C", 0.1667, 0.1667, 0.3645], ["C", 0.3333, 0.5, 0.3645], ["C", 0.5, 0.8333, 0.3645], ["C", 0.5, 0.3333, 0.3645], ["C", 0.6667, 0.6667, 0.3645], ["C", 0.8333, 0.0, 0.3645], ["C", 0.6667, 0.1667, 0.3645], ["C", 0.8333, 0.5, 0.3645], ["C", 0.0, 0.8333, 0.3645], ["C", 0.0, 0.3333, 0.3645], ["H", 0.1667, 0.6667, 0.3411], ["H", 0.3333, 0.0, 0.3411], ["H", 0.1667, 0.1667, 0.3411], ["H", 0.3333, 0.5, 0.3411], ["H", 0.5, 0.8333, 0.3411], ["H", 0.5, 0.3333, 0.3411], ["H", 0.6667, 0.6667, 0.3411], ["H", 0.8333, 0.0, 0.3411], ["H", 0.6667, 0.1667, 0.3411], ["H", 0.8333, 0.5, 0.3411], ["H", 0.0, 0.8333, 0.3411], ["H", 0.0, 0.3333, 0.3411], ["Si", 0.998, 0.5016, 0.999], ["Si", 0.1686, 0.833, 0.0006], ["Si", 0.0019, 0.9992, 0.9999], ["Si", 0.1661, 0.3326, 0.0011], ["Si", 0.3333, 0.6657, 0.0009], ["Si", 0.3336, 0.1656, 0.9987], ["Si", 0.4983, 0.4984, 0.0008], ["Si", 0.6663, 0.8317, 0.9994], ["Si", 0.5011, 0.0003, 0.9996], ["Si", 0.6669, 0.3377, 0.9974], ["Si", 0.8331, 0.6703, 0.0011], ["Si", 0.8318, 0.1638, 0.9995], ["C", 0.1659, 0.6654, 0.0137], ["C", 0.3351, 0.0004, 0.0135], ["C", 0.1677, 0.1665, 0.0134], ["C", 0.3319, 0.4992, 0.0143], ["C", 0.5007, 0.8339, 0.0134], ["C", 0.4998, 0.3319, 0.013], ["C", 0.6651, 0.6668, 0.0142], ["C", 0.8337, 0.9983, 0.0132], ["C", 0.6671, 0.169, 0.0121], ["C", 0.8325, 0.5009, 0.013], ["C", 0.0026, 0.8347, 0.0139], ["C", 0.9976, 0.3332, 0.013], ["Si", 0.1662, 0.6662, 0.0549], ["Si", 0.3339, 0.0003, 0.0547], ["Si", 0.1671, 0.1665, 0.0547], ["Si", 0.3329, 0.4997, 0.0552], ["Si", 0.5001, 0.8335, 0.0548], ["Si", 0.5001, 0.3327, 0.0544], ["Si", 0.6662, 0.6669, 0.055], ["Si", 0.8333, 0.9993, 0.0546], ["Si", 0.6666, 0.1675, 0.0542], ["Si", 0.8328, 0.4995, 0.0545], ["Si", 0.0007, 0.8338, 0.055], ["Si", 0.9991, 0.3333, 0.0546], ["C", 0.1667, 0.5, 0.0686], ["C", 0.3333, 0.8333, 0.0686], ["C", 0.1667, 1.0, 0.0686], ["C", 0.3333, 0.3333, 0.0686], ["C", 0.5, 0.6667, 0.0686], ["C", 0.5, 0.1667, 0.0686], ["C", 0.6667, 0.5, 0.0686], ["C", 0.8333, 0.8333, 0.0686], ["C", 0.6667, 1.0, 0.0686], ["C", 0.8333, 0.3333, 0.0686], ["C", 0.0, 0.6667, 0.0686], ["C", 0.0, 0.1667, 0.0686], ["Si", 0.1667, 0.5, 0.1099], ["Si", 0.3333, 0.8333, 0.1099], ["Si", 0.1667, 1.0, 0.1099], ["Si", 0.3333, 0.3333, 0.1099], ["Si", 0.5, 0.6667, 0.1099], ["Si", 0.5, 0.1667, 0.1099], ["Si", 0.6667, 0.5, 0.1099], ["Si", 0.8333, 0.8333, 0.1099], ["Si", 0.6667, 1.0, 0.1099], ["Si", 0.8333, 0.3333, 0.1099], ["Si", 0.0, 0.6667, 0.1099], ["Si", 0.0, 0.1667, 0.1099], ["C", 0.1667, 0.6667, 0.1237], ["C", 0.3333, 0.0, 0.1237], ["C", 0.1667, 0.1667, 0.1237], ["C", 0.3333, 0.5, 0.1237], ["C", 0.5, 0.8333, 0.1237], ["C", 0.5, 0.3333, 0.1237], ["C", 0.6667, 0.6667, 0.1237], ["C", 0.8333, 0.0, 0.1237], ["C", 0.6667, 0.1667, 0.1237], ["C", 0.8333, 0.5, 0.1237], ["C", 0.0, 0.8333, 0.1237], ["C", 0.0, 0.3333, 0.1237], ["Si", 0.1667, 0.6667, 0.1648], ["Si", 0.3333, 0.0, 0.1648], ["Si", 0.1667, 0.1667, 0.1648], ["Si", 0.3333, 0.5, 0.1648], ["Si", 0.5, 0.8333, 0.1648], ["Si", 0.5, 0.3333, 0.1648], ["Si", 0.6667, 0.6667, 0.1648], ["Si", 0.8333, 0.0, 0.1648], ["Si", 0.6667, 0.1667, 0.1648], ["Si", 0.8333, 0.5, 0.1648], ["Si", 0.0, 0.8333, 0.1648], ["Si", 0.0, 0.3333, 0.1648], ["C", 1.0, 0.5, 0.1785], ["C", 0.1667, 0.8333, 0.1785], ["C", 0.0, 0.0, 0.1785], ["C", 0.1667, 0.3333, 0.1785], ["C", 0.3333, 0.6667, 0.1785], ["C", 0.3333, 0.1667, 0.1785], ["C", 0.5, 0.5, 0.1785], ["C", 0.6667, 0.8333, 0.1785], ["C", 0.5, 1.0, 0.1785], ["C", 0.6667, 0.3333, 0.1785], ["C", 0.8333, 0.6667, 0.1785], ["C", 0.8333, 0.1667, 0.1785], ["Si", 1.0, 0.5, 0.2198], ["Si", 0.1667, 0.8333, 0.2198], ["Si", 0.0, 0.0, 0.2198], ["Si", 0.1667, 0.3333, 0.2198], ["Si", 0.3333, 0.6667, 0.2198], ["Si", 0.3333, 0.1667, 0.2198], ["Si", 0.5, 0.5, 0.2198], ["Si", 0.6667, 0.8333, 0.2198], ["Si", 0.5, 1.0, 0.2198], ["Si", 0.6667, 0.3333, 0.2198], ["Si", 0.8333, 0.6667, 0.2198], ["Si", 0.8333, 0.1667, 0.2198], ["C", 0.1667, 0.6667, 0.2335], ["C", 0.3333, 0.0, 0.2335], ["C", 0.1667, 0.1667, 0.2335], ["C", 0.3333, 0.5, 0.2335], ["C", 0.5, 0.8333, 0.2335], ["C", 0.5, 0.3333, 0.2335], ["C", 0.6667, 0.6667, 0.2335], ["C", 0.8333, 0.0, 0.2335], ["C", 0.6667, 0.1667, 0.2335], ["C", 0.8333, 0.5, 0.2335], ["C", 0.0, 0.8333, 0.2335], ["C", 0.0, 0.3333, 0.2335], ["H", 0.1667, 0.6667, 0.2569], ["H", 0.3333, 0.0, 0.2569], ["H", 0.1667, 0.1667, 0.2569], ["H", 0.3333, 0.5, 0.2569], ["H", 0.5, 0.8333, 0.2569], ["H", 0.5, 0.3333, 0.2569], ["H", 0.6667, 0.6667, 0.2569], ["H", 0.8333, 0.0, 0.2569], ["H", 0.6667, 0.1667, 0.2569], ["H", 0.8333, 0.5, 0.2569], ["H", 0.0, 0.8333, 0.2569], ["H", 0.0, 0.3333, 0.2569], ["O", 0.8023, 0.157, 0.7923], ["Sc", 0.164, 0.4947, 0.9405], ["O", 0.904, 0.255, 0.8537], ["O", 0.8275, 0.5512, 0.691], ["O", 0.1353, 0.9022, 0.7445], ["Sc", 0.7424, 0.0629, 0.7144], ["O", 0.8503, 0.9988, 0.6874], ["O", 0.1794, 0.8361, 0.9647], ["O", 0.6706, 0.8299, 0.6342], ["Sc", 0.216, 0.0303, 0.7088], ["O", 0.964, 0.9539, 0.8506], ["O", 0.0648, 0.8522, 0.6852], ["Sc", 0.3221, 0.4054, 0.7725], ["O", 0.0718, 0.5908, 0.6904], ["Al", 0.6152, 0.6489, 0.8226], ["O", 0.5499, 0.5926, 0.8581], ["O", 0.9438, 0.4585, 0.8067], ["Al", 0.8728, 0.8642, 0.8203], ["Sc", 0.4885, 0.1869, 0.9328], ["O", 0.1672, 0.1806, 0.736], ["O", 0.1648, 0.1286, 0.677], ["O", 0.3603, 0.0109, 0.6843], ["Sc", 0.9973, 0.1154, 0.8744], ["O", 0.7986, 0.6724, 0.8163], ["Sc", 0.3953, 0.8486, 0.6672], ["O", 0.9444, 0.5116, 0.7471], ["O", 0.3165, 0.146, 0.6331], ["Sc", 0.1377, 0.9551, 0.9343], ["O", 0.3235, 0.6748, 0.6352], ["Sc", 0.8933, 0.3993, 0.7058], ["O", 0.8564, 0.4758, 0.8928], ["O", 0.9991, 0.5082, 0.9626], ["Sc", 0.1348, 0.0551, 0.77], ["O", 0.0161, 0.3152, 0.6853], ["Sc", 0.6739, 0.7196, 0.7333], ["O", 0.2775, 0.4088, 0.6932], ["O", 0.1567, 0.3788, 0.7971], ["Sc", 0.9966, 0.369, 0.7705], ["O", 0.7066, 0.9161, 0.7488], ["O", 0.6243, 0.3238, 0.8444], ["O", 0.1608, 0.8398, 0.6336], ["Sc", 0.5572, 0.182, 0.6664], ["O", 0.8391, 0.1614, 0.6333], ["Al", 0.6921, 0.8523, 0.6711], ["O", 0.0174, 0.759, 0.9126], ["Sc", 0.0023, 0.1646, 0.9402], ["O", 0.2004, 0.601, 0.8563], ["Sc", 0.988, 0.7028, 0.7224], ["Sc", 0.6258, 0.4651, 0.879], ["Sc", 0.8363, 0.5583, 0.9371], ["O", 0.2161, 0.66, 0.9108], ["O", 0.4924, 0.4998, 0.9657], ["O", 0.6598, 0.83, 0.9631], ["Sc", 0.1103, 0.4069, 0.8384], ["O", 0.8337, 0.6835, 0.966], ["O", 0.3177, 0.2152, 0.7875], ["Al", 0.1551, 0.9895, 0.6519], ["O", 0.0129, 0.0056, 0.9637], ["O", 0.6599, 0.6931, 0.6896], ["Sc", 0.5591, 0.6446, 0.9368], ["O", 0.3298, 0.6637, 0.9647], ["O", 0.45, 0.3043, 0.8984], ["O", 0.332, 0.1543, 0.963], ["O", 0.8446, 0.0657, 0.9065], ["O", 0.8268, 0.6548, 0.6341], ["Sc", 0.0587, 0.647, 0.8856], ["Sc", 0.5041, 0.3214, 0.8104], ["O", 0.823, 0.6793, 0.7491], ["Sc", 0.1771, 0.5118, 0.6643], ["O", 0.1689, 0.3337, 0.6346], ["O", 0.1946, 0.3074, 0.8631], ["O", 0.156, 0.3313, 0.9651], ["O", 0.505, 0.9977, 0.9629], ["O", 0.0101, 0.9964, 0.6324], ["Al", 0.2885, 0.3125, 0.8966], ["O", 0.7054, 0.2192, 0.698], ["Al", 0.3414, 0.5573, 0.7175], ["O", 0.4709, 0.5741, 0.743], ["Al", 0.7741, 0.984, 0.784], ["O", 0.1396, 0.1411, 0.9096], ["O", 0.4991, 0.0084, 0.6347], ["Sc", 0.3374, 0.3189, 0.6604], ["O", 0.5068, 0.8024, 0.913], ["Sc", 0.3723, 0.6463, 0.8842], ["O", 0.8292, 0.1458, 0.9635], ["O", 0.6447, 0.1547, 0.9135], ["Al", 0.1072, 0.291, 0.7171], ["Sc", 0.3374, 0.8329, 0.9381], ["O", 0.6645, 0.3399, 0.6352], ["O", 0.4926, 0.4885, 0.6347], ["Sc", 0.6615, 0.5242, 0.6646], ["Sc", 0.8332, 0.5474, 0.7819], ["O", 0.6901, 0.839, 0.8122], ["O", 0.3255, 0.9902, 0.9171], ["O", 0.0177, 0.5143, 0.6343], ["O", 0.9273, 0.2349, 0.7352], ["Sc", 0.6684, 0.9957, 0.9341], ["O", 0.9419, 0.9791, 0.7892], ["O", 0.6687, 0.3491, 0.9611], ["O", 0.4968, 0.5023, 0.8005], ["O", 0.5843, 0.9194, 0.6867], ["Sc", 0.98, 0.1477, 0.6576], ["Sc", 0.8362, 0.2727, 0.8956], ["O", 0.6698, 0.3525, 0.7872], ["O", 0.6826, 0.5818, 0.9147], ["O", 0.3365, 0.675, 0.693], ["O", 0.1899, 0.4493, 0.7418], ["Sc", 0.7717, 0.2828, 0.8214], ["Sc", 0.9915, 0.6632, 0.6587], ["O", 0.0279, 0.3395, 0.9137], ["O", 0.3445, 0.4906, 0.9114], ["O", 0.5059, 0.3319, 0.6812]]}, "definitions": "The barrier for holes is the channel's valence edge less the insulator's, and that for electrons is the insulator's conduction edge less the channel's. By our own rule, the glass's valence edge passes over one filled level for every 20 anions, which in oxides usually puts it 0.2 to 0.7 eV under the highest, and with nitrogen can put it further. Its conduction edge passes over up to as many empty levels that are spread over fewer than ten atoms.", "run_times": ["r²SCAN and HSE06 on the channel's crystal (8 atoms): 8 s on 16 vCPUs (Intel Xeon).", "melt, quench and vibrations of the glass with PET-MAD, 6 runs (110 atoms): 2,242 to 2,596 s each on 4 vCPUs (AMD EPYC).", "r²SCAN relaxation of the glass in the DFT code, 6 runs (110 atoms): 73 to 520 s each on 16 vCPUs (AMD EPYC, Intel Xeon).", "levels of the glass in the DFT code, once with HSE06 and twice with dielectric-dependent PBE0, 6 runs (110 atoms): 226 to 497 s each on 16 vCPUs (AMD EPYC, Intel Xeon).", "melt and quench of the insulator on the channel with PET-MAD, 10 runs (280 atoms): 595 to 3,584 s each on 16 vCPUs (AMD EPYC, Intel Xeon).", "r²SCAN relaxation of the stack in the DFT code, 10 runs (376 atoms): 177 to 753 s each on 16 vCPUs (AMD EPYC, Intel Xeon)."]}